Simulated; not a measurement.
{"formula": "LaMg2Ni2", "space_group": "C2/m", "property": "surface energy and work function", "of": {"face": "(1 0 0)", "termination": "half a plane of La, with Mg at 1.57 Å beneath it as cut"}, "method": {"name": "r²SCAN on a slab", "program": "dft", "known_error": "In our r²SCAN tests, work functions were 0.2 eV too low on average and up to 0.7 (37 faces of 16 crystals), and five elements' mean surface energies within 21% of measurement; compounds' are untested."}, "notes": ["The slab has no spin, so any moment that Ni would take up at the face is left out.", "The surface stress is rough: in our test on one face of a metal, it went from 0.8 to 1.9 N/m with the mesh and the thickness.", "The cut leaves half of one plane on each side, and a face that ends in a whole plane can have very different values.", "The cut breaks 24.2 La–Mg (3.62 to 3.66 Å), 14.5 La–Ni (2.93 to 3.01 Å), 4.8 La–La (3.93 Å) and 4.8 Mg–Mg (3.14 Å) bonds per nm², for the two new faces together.", "The slab is bare and stoichiometric. A learned potential (PET-OMat) chose its cut and starting positions, from which r²SCAN relaxed it. A reconstruction may have been missed, and no other thickness was tried."], "structure": {"cell": {"a": 10.151, "b": 3.932, "c": 5.261, "beta": 103.89}, "sites": [["La", "2a", 0, 0, 0], ["Mg", "4i", 0.3405, 0, 0.4202], ["Ni", "4i", 0.2793, 0, 0.8978]], "relaxed_in": "r²SCAN", "starting_structure": "a calculated one from the Alexandria database", "slab": {"atoms": 30, "thickness_A": 14.8, "surface_cell": {"a": 5.26, "b": 7.86, "gamma": 90.0}}}, "values": {"surface_energy_J_per_m2": 1.03, "work_function_eV": 2.5, "tensile_surface_stress_averaged_over_directions_N_per_m": 0.7, "outer_atoms_move_out_from_slab_middle_A": {"La": -0.37}}, "ground_state": {"method": "r²SCAN", "program": "dft", "energy_above_hull_meV_per_atom": 13, "magnetic_order": "none"}, "notes_on_the_results": {"notes": ["Another cut of this face gives 0.99 J/m², as the mean of its two sides."]}, "run_times": {"this_property": ["The learned potential PET-OMat, first guess at the structure, which DFT may not use (5 atoms): 8 s on 4 vCPUs (AMD EPYC).", "The learned potential PET-OMat, screening and relaxations of candidate slabs, 4 runs (at most 112 atoms): from 28 s (1 face) to 1.8 min (13 faces) on 16 vCPUs (Intel Xeon), summing to 3.3 min.", "r²SCAN relaxation in a fixed cell, 4 runs (cell with vacuum): from 33 s (15 atoms, 70 k-points, 5 steps) to 86 s (30 atoms, 28 k-points, 4 steps) on 16 vCPUs (Intel Xeon), summing to 3.8 min.", "r²SCAN single point, 8 runs: from 17 s (5 atoms, 2,156 k-points) to 2.5 min (30 atoms, 77 k-points, cell with vacuum) on 16 vCPUs, summing to 7.0 min.", "Together these used 3.8 vCPU-hours.", "These runs were for 4 cuts of its faces together."]}}